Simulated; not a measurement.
{"series": "Sr through openings in monolayer GaS", "what_changes": "the opening", "about": "These values are gathered from the members' own records, and the series may have further members that aren't given here. A pair of members is compared in the methods that have both. The methods disagree on it if two put it in opposite orders, each by more than any stated margin, and it's otherwise too close to tell if one is within that margin. Signs are counted likewise. A percentage is null where the mean size is within the margin. Agreement between methods doesn't show that they're right.", "quantities": [{"quantity": "the barrier for one neutral atom to pass through, from where it lands on the upper face (0 where it falls into the opening; a low one can hide a deep trap, as it leaves out the energy to get away), in eV", "methods_and_checks": ["Plane-wave PAW DFT in our DFT code, on a neutral, free-standing sheet. r²SCAN+rVV10 (in TaS₂ and NbS₂, rev-vdW-DF2) relaxed the minima and paths, which the learned potential PET-MAD-S 1.6 proposed, and the other functionals are single points at its structures. The barriers are unchecked, as we found no measured one for a metal's passage through a known opening. Against related measurements, mostly on supported sheets or bulk crystals, r²SCAN+rVV10 missed two of our marks. Taking a top under the free atom's energy plus 0.3 eV as passable, it gave 4 of 5 reported outcomes (3 of them inferred with DFT's help), but not the only one that was blocked, Au at bilayer silica. For K on graphene it gave a binding 46% (0.46 eV) stronger, and a height just over 7% lower, than those on graphite, against marks of 25% and 7%. It met our marks on 6 bond lengths in graphene's holes (1.2% off on average; 4 are EXAFS fits of N-doped carbon powders) and on adatoms' sites and magnetism (5 of 6 right, but not Co's site). The search can miss a lower path or minimum. A second one, with other random starts and twice the effort, moved 5 of 58 random cases' barriers by over 0.1 eV: one down by 0.4 eV (53%), and four up by 8 to 14%. Another learned potential led DFT to a barrier over 0.1 eV lower in 2 of 27 (by 4 to 5%), and to such a deeper minimum in 1 of 28 (by 7% of its binding). Cells about twice as large moved 10 barriers by 0.05 eV on average (1.5% of their mean, but 45% of the smallest), and their binding energies by up to 7%, though the cases that depend most on the k-mesh weren't among them. In 4 cases VASP, on the same structures, differed by up to 0.02 eV in the barrier (at most 8%) and up to 0.13 eV in the binding energy (29% of that one)."], "members": [{"member": "no defect", "note": "A trap lies on the path, out of which the atom has to climb about 3.3 eV in r²SCAN+rVV10, more than the barrier from above.", "r²SCAN+rVV10": 3.16, "HSE06+rVV10": 3.01, "rev-vdW-DF2": 3.19, "RPBE": 3.54}, {"member": "one S vacancy in the upper face", "r²SCAN+rVV10": 2.35, "HSE06+rVV10": 2.25, "rev-vdW-DF2": 1.81, "RPBE": 2.04}], "agreement": {"margin": 0.1, "all methods": {"on_each_member's_sign": {"agree": 2, "disagree": 0}, "on_each_pair's_order": {"agree": 1, "disagree": 0}}, "HSE06+rVV10 against r²SCAN+rVV10": {"on_each_member's_sign": {"agree": 2, "disagree": 0}, "on_each_pair's_order": {"agree": 1, "disagree": 0}, "mean_difference": -0.125, "mean_absolute_difference_as_percent_of_the_mean_size": 4.5, "mean_absolute_difference_in_changes_between_members_as_percent_of_their_mean_size": 6.2}, "rev-vdW-DF2 against r²SCAN+rVV10": {"on_each_member's_sign": {"agree": 2, "disagree": 0}, "on_each_pair's_order": {"agree": 1, "disagree": 0}, "mean_difference": -0.255, "mean_absolute_difference_as_percent_of_the_mean_size": 10.3, "mean_absolute_difference_in_changes_between_members_as_percent_of_their_mean_size": 70.4}, "RPBE against r²SCAN+rVV10": {"on_each_member's_sign": {"agree": 2, "disagree": 0}, "on_each_pair's_order": {"agree": 1, "disagree": 0}, "mean_difference": 0.035, "mean_absolute_difference_as_percent_of_the_mean_size": 12.5, "mean_absolute_difference_in_changes_between_members_as_percent_of_their_mean_size": 85.2}}}, {"quantity": "the atom's binding energy in the deepest minimum that was found at the opening with the sheet's atoms in their places, from the free atom (positive where it binds), in eV", "methods_and_checks": ["Plane-wave PAW DFT in our DFT code, on a neutral, free-standing sheet. r²SCAN+rVV10 (in TaS₂ and NbS₂, rev-vdW-DF2) relaxed the minima and paths, which the learned potential PET-MAD-S 1.6 proposed, and the other functionals are single points at its structures. The barriers are unchecked, as we found no measured one for a metal's passage through a known opening. Against related measurements, mostly on supported sheets or bulk crystals, r²SCAN+rVV10 missed two of our marks. Taking a top under the free atom's energy plus 0.3 eV as passable, it gave 4 of 5 reported outcomes (3 of them inferred with DFT's help), but not the only one that was blocked, Au at bilayer silica. For K on graphene it gave a binding 46% (0.46 eV) stronger, and a height just over 7% lower, than those on graphite, against marks of 25% and 7%. It met our marks on 6 bond lengths in graphene's holes (1.2% off on average; 4 are EXAFS fits of N-doped carbon powders) and on adatoms' sites and magnetism (5 of 6 right, but not Co's site). The search can miss a lower path or minimum. A second one, with other random starts and twice the effort, moved 5 of 58 random cases' barriers by over 0.1 eV: one down by 0.4 eV (53%), and four up by 8 to 14%. Another learned potential led DFT to a barrier over 0.1 eV lower in 2 of 27 (by 4 to 5%), and to such a deeper minimum in 1 of 28 (by 7% of its binding). Cells about twice as large moved 10 barriers by 0.05 eV on average (1.5% of their mean, but 45% of the smallest), and their binding energies by up to 7%, though the cases that depend most on the k-mesh weren't among them. In 4 cases VASP, on the same structures, differed by up to 0.02 eV in the barrier (at most 8%) and up to 0.13 eV in the binding energy (29% of that one)."], "members": [{"member": "no defect", "r²SCAN+rVV10": 1.84, "HSE06+rVV10": 1.61, "rev-vdW-DF2": 1.51, "RPBE": 1.03}, {"member": "one S vacancy in the upper face", "r²SCAN+rVV10": 3.09, "HSE06+rVV10": 2.83, "rev-vdW-DF2": 2.51, "RPBE": 2.04}], "agreement": {"margin": 0.1, "all methods": {"on_each_member's_sign": {"agree": 2, "disagree": 0}, "on_each_pair's_order": {"agree": 1, "disagree": 0}}, "HSE06+rVV10 against r²SCAN+rVV10": {"on_each_member's_sign": {"agree": 2, "disagree": 0}, "on_each_pair's_order": {"agree": 1, "disagree": 0}, "mean_difference": -0.245, "mean_absolute_difference_as_percent_of_the_mean_size": 9.9, "mean_absolute_difference_in_changes_between_members_as_percent_of_their_mean_size": 2.4}, "rev-vdW-DF2 against r²SCAN+rVV10": {"on_each_member's_sign": {"agree": 2, "disagree": 0}, "on_each_pair's_order": {"agree": 1, "disagree": 0}, "mean_difference": -0.455, "mean_absolute_difference_as_percent_of_the_mean_size": 18.5, "mean_absolute_difference_in_changes_between_members_as_percent_of_their_mean_size": 20.0}, "RPBE against r²SCAN+rVV10": {"on_each_member's_sign": {"agree": 2, "disagree": 0}, "on_each_pair's_order": {"agree": 1, "disagree": 0}, "mean_difference": -0.93, "mean_absolute_difference_as_percent_of_the_mean_size": 37.7, "mean_absolute_difference_in_changes_between_members_as_percent_of_their_mean_size": 19.2}}}]}